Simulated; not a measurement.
{"formula": "Ca2GaSbO6", "space_group": "P2_1/c", "property": "relaxed structure and formation energy", "method": {"name": "r²SCAN", "program": "dft", "known_error": "On oxides and halides in our tests, it missed measured formation enthalpies by 0.07 eV per atom and volumes by 1% on average. Its competing phases and elements may have used any of our builds. Put on one zero, their energies agreed within 0.13 meV per atom in nine of ten, but about one magnetic run in fifty ended in another state."}, "notes": ["A learned potential took the relaxation's first steps, and DFT finished it. No distortion of lower symmetry was looked for, except any that an order of spins or orbitals brings, so the crystal may be unstable against one.", "The values with spin–orbit coupling rest on a further run, with no atom moved. All the others leave it out.", "The hull is built from a list of measured and predicted phases of these elements, in the same method. Most of those were relaxed by a learned potential and then loosely by DFT, which in a few left the potential's cell as it was.", "A label such as O1 counts that element's sites, in the structure's order.", "Our list of phases has no other structure of this formula, so none was compared.", "The gap in r²SCAN is typically 20 to 30% too narrow, by our tests."], "structure": {"cell": {"a": 5.403, "b": 5.51, "c": 9.382, "beta": 124.98}, "sites": [["Ca", "4e", 0.2378, 0.0476, 0.7492], ["Ga", "2a", 0, 0, 0], ["Sb", "2d", 0.5, 0, 0.5], ["O", "4e", 0.1601, 0.2058, 0.4551], ["O", "4e", 0.2505, 0.7072, 0.454], ["O", "4e", 0.3372, 0.0256, 0.25]], "relaxed_in": "r²SCAN", "before_relaxation": {"source": "a calculated one from the Alexandria database", "space_group": "P2_1/c", "cell": {"a": 5.467, "b": 5.586, "c": 9.5, "beta": 124.93}, "sites": [["Ca", "4e", 0.2366, 0.0493, 0.749], ["Ga", "2a", 0, 0, 0], ["Sb", "2d", 0.5, 0, 0.5], ["O", "4e", 0.1569, 0.2047, 0.4533], ["O", "4e", 0.2497, 0.7065, 0.4516], ["O", "4e", 0.3413, 0.0291, 0.2502]]}}, "values": {"formation_energy_eV_per_atom": -2.488, "energy_above_hull_meV_per_atom": 0, "cohesive_energy_eV_per_atom": 5.15, "band_gap_eV": 3.28, "gap_is_direct": false, "least_direct_gap_eV": 3.41, "density_g_per_cm3": 5.33, "volume_Å3_per_atom": 11.44, "magnetic_order": "none", "formation_energy_with_spin_orbit_eV_per_atom": -2.484, "band_gap_with_spin_orbit_eV": 3.29, "least_direct_gap_with_spin_orbit_eV": 3.41, "dimensions_of_bonding": 3, "is_polar": false, "nearest_neighbours_Å": {"Sb–O": 1.98, "Ga–O": 1.99, "Ca–O": 2.33}, "neighbours": {"Ca": "8 O at 2.33 to 2.71 Å [2 more O at 3.14 to 3.20 Å]", "Ga": "6 O (4 at 1.99 and 2 at 2.00 Å) [GaO₆ octahedron]", "Sb": "6 O (4 at 1.98 and 2 at 1.99 Å) [SbO₆ octahedron]", "O1": "1 Sb at 1.99 Å, 1 Ga at 1.99 Å (Sb–O–Ga 152°) and 3 Ca (1 at 2.35, 1 at 2.59 and 1 at 2.69 Å)", "O2": "1 Sb at 1.98 Å, 1 Ga at 2.00 Å (Sb–O–Ga 151°) and 3 Ca (1 at 2.35, 1 at 2.58 and 1 at 2.71 Å)", "O3": "1 Sb at 1.98 Å, 1 Ga at 1.99 Å (Sb–O–Ga 151°) and 2 Ca at 2.33 and 2.41 Å"}, "shortest_distances_of_other_pairs_Å": {"Ca–Ga": 3.14, "Ca–Sb": 3.15, "Ca–Ca": 3.77, "Ga–Sb": 3.84}, "lowest_mixture_of_other_formulas": [{"formula": "Ca2Sb2O7", "space_group": "Imma", "share_of_atoms": 0.55, "formation_energy_eV_per_atom": -2.36, "structure_is_from": "the Materials Project"}, {"formula": "Ca3Ga4O9", "space_group": "Cmm2", "share_of_atoms": 0.4, "formation_energy_eV_per_atom": -2.57, "structure_is_from": "the Materials Project"}, {"formula": "CaO", "space_group": "Fm-3m", "share_of_atoms": 0.05, "formation_energy_eV_per_atom": -3.219, "structure_is_from": "the Materials Project"}], "energy_above_that_mixture_meV_per_atom": -2}, "notes_on_the_results": {"notes": ["Through its 8 O, Ca shares faces with 1 Ga and 1 Sb, edges with 4 Ca, 2 Ga and 2 Sb, and corners with 6 Ca, 1 Ga and 1 Sb. Through its 6 O, Ga shares faces with 2 Ca, edges with 4 Ca, and corners with 2 Ca and 6 Sb. Through its 6 O, Sb shares faces with 2 Ca, edges with 4 Ca, and corners with 2 Ca and 6 Ga.", "The formation energy is relative to fcc Ca, α-Ga, rhombohedral Sb and O₂ molecules.", "The relaxed crystal is itself among the listed phases, one from Alexandria.", "No moments survive from a start with parallel spins.", "The band gap is indirect, from the zone-boundary point k = (0.5, 0.5, −0.5) to Γ. The least direct gap lies at Γ. Here k is in the reciprocal axes of the conventional cell."]}, "run_times": {"relaxation_and_ground_state": ["The learned potential PET-MAD, first guess at the structure, which DFT may not use (20 atoms): 13 s on 4 vCPUs (AMD EPYC).", "r²SCAN single point, 2 runs (20 atoms, 36 k-points): 8 s and 17 s (spin-polarised) on 4 vCPUs (AMD EPYC).", "r²SCAN single point (20 atoms, 200 k-points): 9 s on 16 vCPUs (AMD EPYC).", "r²SCAN relaxation (20 atoms, 36 k-points, 5 steps): 11 s on 16 vCPUs (AMD EPYC).", "r²SCAN single point with band energies (20 atoms, 36 k-points, bands at 97 k-points): 12 s on 16 vCPUs (AMD EPYC).", "r²SCAN single point with band energies (20 atoms, 36 k-points, bands at 25 k-points): 17 s on 4 vCPUs (AMD EPYC).", "r²SCAN+SOC single point with band energies (20 atoms, 36 k-points, bands at 14 k-points): 17 s on 16 vCPUs (AMD EPYC).", "Together these used 17 vCPU-minutes."]}}